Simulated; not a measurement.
{"formula": "Lu2Cu2O5", "space_group": "Pna2_1", "property": "orbital make-up of the electronic states", "method": {"name": "r²SCAN, with Löwdin's projections of the states", "program": "our DFT code", "known_error": "In our tests on 61 crystals, our DFT code and VASP agreed within 0.05 eV on a centre and 1 point on a share nine times in ten, but another choice of orbitals often changes a share by 10 to 60% of itself, and typically moves a centre by 0.1 eV, or by 0.3 for an early metal's d and 0.7 for a metal's p."}, "notes": ["Our DFT code projects the states on free atoms' orbitals, made orthogonal by Löwdin's method, and our own script averages over energy, so counts and shares are approximate.", "A shell's centre is the mean energy of the middle 80% of its filled states, over all its element's atoms, and its marks are the means around their 10% and 90% points. Its count includes its share of the bonds, so a formally empty shell has one too.", "What a shell has below the lowest energy that is counted, as in the 2s bands of N, O and F, is left out, so its count can be short.", "Energies are from the valence-band top, and states are counted down to −12 eV. A shell may have gaps between its marks, so its centre is a mean and needn't be a level. Weight in a distant band can pull a mark far out, and the centre too.", "The shares of the highest filled and the lowest empty state are means over any states that are degenerate with them. Those within 0.3 eV can differ, since a flatter band nearby can outweigh that state.", "The rest of the states lies in shells that aren't named, such as most elements' outer s, or in no orbital, as between the atoms. Most metals' empty p shells aren't projected on, so their neighbours' counts and shares take in part of that weight.", "The d shell of Lu is wide enough to take in part of the neighbours' states, so its weight in the filled states can be too high.", "r²SCAN puts Lu's filled 4f levels too high, so their centre is too shallow.", "These states are calculated without spin–orbit coupling, which would split Lu 4f.", "The remaining notes are on the crystal's structure and ground state.", "r²SCAN can choose the wrong magnetic order, or give one to a crystal that really has none."], "caution": "The crystal's structure or ground state is in some doubt; see the notes after the results.", "structure": {"cell": {"a": 10.689, "b": 3.404, "c": 12.34}, "sites": [["Lu", "4a", 0.0423, 0.2174, 0], ["Lu", "4a", 0.208, 0.2168, 0.3288], ["Cu", "4a", 0.0112, 0.3436, 0.7173], ["Cu", "4a", 0.2382, 0.1516, 0.612], ["O", "4a", 0.0712, 0.2806, 0.5665], ["O", "4a", 0.076, 0.724, 0.3572], ["O", "4a", 0.1248, 0.3255, 0.1645], ["O", "4a", 0.1782, 0.2139, 0.7633], ["O", "4a", 0.1743, 0.7193, 0.9723]], "relaxed_in": "r²SCAN", "starting_structure": "a measured one from the Crystallography Open Database"}, "values": {"filled_shells": {"Lu 5d": {"electrons_per_atom": 1.2, "centre_eV": -3.83, "lower_mark_eV": -5.5, "upper_mark_eV": -1.5}, "Lu 4f": {"electrons_per_atom": 14.0, "centre_eV": -2.56, "lower_mark_eV": -3.1, "upper_mark_eV": -2.1}, "Cu 3d": {"electrons_per_atom": 9.2, "centre_eV": -2.29, "lower_mark_eV": -4.7, "upper_mark_eV": -0.8}, "O 2p": {"electrons_per_atom": 5.0, "centre_eV": -3.28, "lower_mark_eV": -5.2, "upper_mark_eV": -0.9}}, "shares_within_0.3_eV_of_the_valence_band_top_percent": {"O 2p": 58, "Cu 3d": 34, "Lu 5d": 2, "Lu 4f": 2, "the rest": 4}, "shares_within_0.3_eV_of_the_conduction_band_bottom_percent": {"Cu 3d": 58, "O 2p": 33, "Lu 5d": 4, "the rest": 5}, "shares_of_the_highest_filled_state_percent": {"O 2p": 62, "Cu 3d": 33, "Lu 5d": 1, "Lu 4f": 1, "the rest": 3}, "shares_of_the_lowest_empty_state_percent": {"Cu 3d": 59, "O 2p": 29, "Lu 5d": 5, "the rest": 7}}, "ground_state": {"method": "r²SCAN", "program": "our DFT code", "energy_above_hull_meV_per_atom": 33, "magnetic_order": "antiferromagnetic"}, "notes_on_the_results": {"notes": ["The remaining notes are on the crystal's structure and ground state.", "Without a U, the gap in r²SCAN of a compound with moments on an open d shell can be several times too narrow."]}, "run_times": {"this_property": ["Our DFT code, r²SCAN single point with density of states (36 atoms, 72 k-points, 480-point k-mesh for the density of states, spin-polarised): 20 min on 16 vCPUs (AMD EPYC)."]}}